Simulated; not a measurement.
{"formula": "KLiYCl5", "space_group": "C2/c", "property": "orbital make-up of the electronic states", "method": {"name": "r²SCAN+rVV10, with Löwdin's projections of the states", "program": "our DFT code", "known_error": "In our tests on 61 crystals, our DFT code and VASP agreed within 0.05 eV on a centre and 1 point on a share nine times in ten, but another choice of orbitals often changes a share by 10 to 60% of itself, and typically moves a centre by 0.1 eV, or by 0.3 for an early metal's d and 0.7 for a metal's p."}, "notes": ["Our DFT code projects the states on free atoms' orbitals, made orthogonal by Löwdin's method, and our own script averages over energy, so counts and shares are approximate.", "A shell's centre is the mean energy of the middle 80% of its filled states, over all its element's atoms, and its marks are the means around their 10% and 90% points. Its count includes its share of the bonds, so a formally empty shell has one too.", "Energies are from the valence-band top, and states are counted down to −17 eV. A shell may have gaps between its marks, so its centre is a mean and needn't be a level. Weight in a distant band can pull a mark far out, and the centre too.", "The shares of the highest filled and the lowest empty state are means over any states that are degenerate with them. Those within 0.3 eV can differ, since a flatter band nearby can outweigh that state.", "The rest of the states lies in shells that aren't named, such as most elements' outer s, or in no orbital, as between the atoms. Most metals' empty p shells aren't projected on, so their neighbours' counts and shares take in part of that weight.", "The d shell of Y is wide enough to take in part of the neighbours' states, so its weight in the filled states can be too high.", "The remaining notes are on the crystal's structure and ground state.", "The gap of a halide in r²SCAN+rVV10 is typically 25 to 35% too narrow, by our tests."], "structure": {"cell": {"a": 8.474, "b": 11.75, "c": 9.637, "beta": 111.37}, "sites": [["K", "4e", 0, 0.3573, 0.25], ["Li", "4e", 0, 0.687, 0.25], ["Y", "4a", 0, 0, 0], ["Cl", "4e", 0, 0.0918, 0.25], ["Cl", "8f", 0.1201, 0.198, 0.6177], ["Cl", "8f", 0.1863, 0.4313, 0.9414]], "relaxed_in": "r²SCAN+rVV10", "starting_structure": "a calculated one from the Alexandria database"}, "values": {"filled_shells": {"K 3p": {"electrons_per_atom": 6.0, "centre_eV": -10.93, "lower_mark_eV": -11.0, "upper_mark_eV": -10.9}, "Y 4d": {"electrons_per_atom": 1.6, "centre_eV": null, "lower_mark_eV": null, "upper_mark_eV": -0.9}, "Cl 3p": {"electrons_per_atom": 5.6, "centre_eV": -1.01, "lower_mark_eV": -2.1, "upper_mark_eV": -0.2}}, "shares_within_0.3_eV_of_the_valence_band_top_percent": {"Cl 3p": 98, "Y 4d": 1, "the rest": 1}, "shares_within_0.3_eV_of_the_conduction_band_bottom_percent": {"Y 4d": 85, "Cl 3p": 7, "the rest": 8}, "shares_of_the_highest_filled_state_percent": {"Cl 3p": 99, "Y 4d": 1, "the rest": 1}, "shares_of_the_lowest_empty_state_percent": {"Y 4d": 86, "Cl 3p": 5, "the rest": 9}}, "ground_state": {"method": "r²SCAN+rVV10", "program": "our DFT code", "energy_above_hull_meV_per_atom": 38, "magnetic_order": "none"}, "notes_on_the_results": {"notes": ["Part of Y 4d lies far down, among the s bands, which pull its lower mark down to −13.2 eV, and can pull its centre too, which comes out at −3.19 eV, so neither is given as a value.", "The highest energy at which K 3p holds most of the states is −10.86 eV, and the next band begins 7.85 eV above that."]}, "run_times": {"this_property": ["Our DFT code, r²SCAN+rVV10 single point with density of states (16 atoms, 48 k-points, 567-point k-mesh for the density of states): 46 s on 16 vCPUs (Intel Xeon)."]}}